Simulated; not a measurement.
{"material": "amorphous Zr₆₁Hf₃₉ oxide", "family": "amorphous high-κ oxides", "design": {"base": "Hf", "second": "Zr", "second_percent": 61, "third": null, "third_percent": 0, "fourth": null, "fourth_percent": 0, "nitrogen": 0}, "nominal_atomic_percent": {"Hf": 13.0, "O": 66.67, "Zr": 20.33}, "method": "The learned potential PET-MAD-S 1.6 cooled 6 melts of about 100 atoms (starting temperature 4300 to 4400 K) at 94 to 96 K/ps, with its pressure corrected to DFT's, to 45% of their starting temperature, and then to 300 K in a few ps. r²SCAN+rVV10 then relaxed each glass's atoms and volume at 0 K. Springs kept the hot anions from pairing. So fast a quench leaves more disorder than a real glass has, and the composition may really crystallise or unmix. VASP then calculated the cells in r²SCAN+rVV10 at one k-point, without spin. A learned potential proposes how the ions follow a strain or a field, and directions in which it slides are pinned. That can leave one cell's modulus a fifth too high. The moduli are Voigt's averages, an upper bound. Neighbours are counted within 1.32 times the cation's usual distance to its three nearest anions, and their means are over the cations. The mean bond length averages each kind of bond's median. The formation energy is from the elements' crystals and molecules, with no correction. The electrons' responses are plain r²SCAN's. The spectrum is of independent electrons on a finer mesh, with the empty bands raised by HSE06's shift. Tauc's line is fitted where α is 30,000 to 200,000 per cm, and no gap is given where it ends well below the cells' lowest transitions. The index is at 633 nm, from ε∞ in a finite field, with that spectrum's dispersion.", "check_against_measurements": {"summary": "Against measurements on dense films and bulk glasses of oxides and oxynitrides, this method's mean error, and its root-mean-square error in a change, were: density 1% low and 5% (45 cases); Young's modulus 18% low and 21% (29 cases); index 1% high and 3% (34 cases); dielectric constant κ 3% low and 37% (76 cases); Tauc gap 13% low and 23% (31 cases, and 1 with no value). Over amorphous materials of all sorts, they were 1% high and 2% for 50 bond lengths, and 1% high and 13% for 53 coordination numbers. No formation energy or thermal conductivity was compared.", "properties": {"density": {"bar": "met", "least_change_taken_as_resolved": "12%"}, "Young's modulus": {"bar": "missed, with an error in a change of 21% (23% among films), against a bar of 11% and 64% for predicting no change", "least_change_taken_as_resolved": "26%"}, "refractive index": {"bar": "missed, with an error in a change of 4.1% among films, against a bar of 3.5% and 19% for predicting no change", "least_change_taken_as_resolved": "7%"}, "dielectric constant κ": {"bar": "missed, with an error in a change of 37% (45% among films), against a bar of 15% and 90% for predicting no change", "least_change_taken_as_resolved": "57%"}, "Tauc gap": {"bar": "missed, with an error in a change of 23%, against a bar of 9% and 39% for predicting no change", "least_change_taken_as_resolved": "26%"}, "mean bond length": {"bar": "missed, with an error in a change of 2.7% among films, against a bar of 2% and 22% for predicting no change", "least_change_taken_as_resolved": "4%"}, "mean coordination number": {"bar": "missed, with an error in a change of 13% (15% among films), against a bar of 10% and 69% for predicting no change", "least_change_taken_as_resolved": "17%"}}}, "known_limit": "In the comparison with measurements, five of nine films with much La or Zr had a calculated κ of 1.6 to 1.8 times the measured one, though two of LaLuO₃ had a third too little. So a rise in κ that comes from adding either may not be real.", "density_g_per_cm3": {"mean": 7.032, "standard_error": 0.083, "cells": 6}, "youngs_modulus_gpa": {"mean": 141.954, "standard_error": 3.695, "cells": 6}, "refractive_index": {"mean": 2.15, "standard_error": 0.019, "cells": 4}, "static_dielectric_constant": {"mean": 21.067, "standard_error": 1.227, "cells": 4}, "tauc_gap_ev": {"mean": 5.18, "standard_error": 0.053, "cells": 4}, "mean_coordination": {"mean": 6.535, "standard_error": 0.08, "cells": 6}, "mean_bond_length_angstrom": {"mean": 2.123, "standard_error": 0.004, "cells": 6}, "formation_energy_ev_per_atom": {"mean": -3.684, "standard_error": 0.004, "cells": 6}, "neighbours": {"Hf": {"O": {"number": 6.462, "median_distance_angstrom": 2.101}}, "O": {"Hf": {"number": 1.26, "median_distance_angstrom": 2.101}, "Zr": {"number": 2.007, "median_distance_angstrom": 2.136}}, "Zr": {"O": {"number": 6.582, "median_distance_angstrom": 2.136}}}, "spectrum": {"note": "Near and below the gap it includes the defect states that so fast a quench leaves.", "photon_energy_ev": [4.2, 4.7, 5.2, 5.7, 6.2, 6.7, 7.2, 7.7, 8.2], "epsilon_2": [0.0, 0.0, 0.043, 0.456, 1.566, 3.167, 4.612, 5.479, 5.973]}, "notes_on_the_results": {"remarks": ["HSE06's highest filled and lowest empty levels at Γ, which may be a defect's, lie 5.19, 4.84, 5.11, 5.27 eV apart in the cells. It puts the six levels on each side of the gap 1.14 eV further apart, on average, than r²SCAN does.", "Tauc's line is fitted to the cells' mean r²SCAN spectrum of independent electrons, raised by that much, where α is 30,000 to 200,000 cm⁻¹. α first reaches 10,000 cm⁻¹ at 5.35 eV and 100,000 cm⁻¹ at 6.00 eV.", "The cells' own indices are 2.105, 2.184, 2.178, 2.131, and those cells' mean density is 6.996 g/cm³."]}, "run_times": ["melt and quench on the learned potential PET-MAD-S 1.6, 6 runs (99 to 102 atoms): 3,429 to 4,422 s each on 4 vCPUs (Intel Xeon).", "r²SCAN+rVV10 relaxation in VASP, 6 runs (99 to 102 atoms): 309 to 1,615 s each on 16 vCPUs (AMD EPYC, Intel Xeon).", "r²SCAN response to a field in VASP, 4 runs (99 to 102 atoms): 1,463 to 2,688 s each on 16 vCPUs (AMD EPYC).", "r²SCAN+rVV10 force constants in VASP, 4 runs (99 to 102 atoms): 543 to 850 s each on 16 vCPUs (AMD EPYC, Intel Xeon).", "r²SCAN+rVV10 elastic constants in VASP, 6 runs (99 to 102 atoms): 685 to 1,283 s each on 16 vCPUs (AMD EPYC, Intel Xeon).", "HSE06 levels in VASP, 4 runs (99 to 102 atoms): 175 to 285 s each on 16 vCPUs (AMD EPYC, Intel Xeon).", "r²SCAN optical spectrum in VASP, 4 runs (99 to 102 atoms): 553 to 1,111 s each on 16 vCPUs (AMD EPYC, Intel Xeon)."]}